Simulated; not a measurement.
{"guest": "F", "face": "NiAl(110)", "about": "F on the face and between the atoms under it. That bears on whether it gathers at the face of a growing film of NiAl, or is buried in it. The face was cut from the crystal with a = 2.88 Å, with Al and Ni outermost.", "coverage": "7 F atoms in the cell, or 10.0 on each nm². One goes under the face while the others stay on their sites.", "method": "Plane-wave PAW DFT in VASP 6.6.1, with its usual datasets at 450 eV. rev-vdW-DF2 made the structures, from the proposals of the learned potential PET-MAD. RPBE, BEEF-vdW and r²SCAN+rVV10 are single points on those, with all lengths scaled to each one's own lattice. The face is an ideal one, in a small cell with no other defect, and energies are electronic unless they say otherwise. The slab is Al36Ni36, 10.3 Å thick with its lowest 24 atoms held, in a cell of 0.70 nm² by 23.7 Å. Its k-mesh is 3×3 for structures and 4×4 shifted for energies, which are extrapolated from a Gaussian smearing of 0.2 eV, and have a dipole correction. The slab's runs have no spin, and each state was tested for a magnet from one start in rev-vdW-DF2. Against rev-vdW-DF2's, lengths are +1.3% in RPBE, +0.7% in BEEF-vdW, -0.7% in r²SCAN+rVV10. A depth is measured from the surface that a ball of radius 4 Å traces as it rolls over the film's nuclei. An atom is on the face where that is negative, shallow down to 2.15 Å, and deep from there to 4.3 Å.", "search": "PET-MAD relaxed 64 layers on the lone atom's sites, and DFT 3 of them. The layer is the lowest whose atoms all stay apart and on the face. The atom that goes under is PET-MAD's most weakly bound, among those whose removal moves no other by over 0.9 Å, if there are any. PET-MAD relaxed 154 starts of that atom, on the face and under it, and found 11 minima that leave the other atoms on their sites. DFT relaxed the lowest few of each zone, and also started in up to three shallow holes where PET-MAD has no minimum. A zone's state is the lowest that ended there. Any structure in which whole planes of the film had slid was set aside, even if lower, since these values are for the unfaulted film.", "known_errors": ["Our check against measurements, mostly quoted ones, had only lone atoms in pure metals, with no halogen and only two on a lattice site. It added the interstitials' zero-point energies. For the deepest H's energy against the enthalpy of solution in the bulk, in 14 cases (H), rev-vdW-DF2 was off by a mean 0.11 eV (24% of their mean size), and by 21% in the changes between them, which met our mark. The first figure is 42% in RPBE, 52% in BEEF-vdW and 23% in r²SCAN+rVV10. For the face's state against the deepest, beside the enthalpy of segregation, in 15 cases (C, S, Si and H), rev-vdW-DF2 was off by a mean 0.29 eV (23% of their mean size), and by 56% in the changes between them, which missed our mark. The first figure is 25% in RPBE, 25% in BEEF-vdW and 30% in r²SCAN+rVV10. Those on a lattice site were off by 0.70 eV (50%) and 0.75 eV (79%), against measurements that we had marked beforehand as weak.", "In random samples, the differences between a case's states and tops moved by a mean 0.01 eV (1% of their mean size) and at most 0.10 eV, in 174 cases, with two more k-points each way in rev-vdW-DF2. Lone atoms' formation energies then moved by a mean 0.01 eV (1% of their mean size) and at most 0.14 eV, in 171 cases. The Bader charges' grid wasn't tested.", "Our DFT code, a second code with its own datasets, differed on the energies between states and tops by a mean 0.02 eV (1% of their mean size) and at most 0.14 eV, in 122 cases, and in r²SCAN+rVV10 by a mean 0.02 eV (1% of their mean size) and at most 0.15 eV, in 122 cases. It didn't repeat the formation energies.", "On lattice sites, a larger slab moved those differences in rev-vdW-DF2 by a mean 0.11 eV (13% of their mean size) and at most 0.53 eV, in 18 cases, and the formation energies by a mean 0.09 eV (5% of their mean size) and at most 0.59 eV, in 20 cases.", "Between the atoms, a larger slab moved those differences in rev-vdW-DF2 by a mean 0.08 eV (4% of their mean size) and at most 0.37 eV, in 9 cases, and the formation energies by a mean 0.05 eV (4% of their mean size) and at most 0.20 eV, in 9 cases.", "With three times the starts, on the same potential, 1 of 119 states and 1 of 15 tops were new or over 0.05 eV lower."], "states": {"on the face": {"mean_formation_energy_eV": {"from": "HF less ½ H2, in the gas", "rev-vdW-DF2": -1.12, "RPBE": -0.79, "BEEF-vdW": -1.08, "r²SCAN+rVV10": -1.18, "range": "0.39 eV, 37% of their mean size", "signs": "agree"}, "in_rev-vdW-DF2": {"depth_Å": -0.87, "height_over_the_clean_face's_outermost_atoms_Å": 0.9, "nearest_neighbours_Å": {"Al": [1.79], "Ni": [2.2, 2.2]}, "nearest_other_guest_Å": 2.56, "bader_charge_e": -0.83, "largest_move_of_a_film_atom_Å": 1.18, "strain_energy_of_the_film_without_its_guests_on_the_structures_mesh_eV": 4.08, "wavenumbers_cm-1": "217 227 433", "it_and_its_neighbours_Å": "F 0.00 0.00 0.90; Al -1.68 -0.60 1.10; Ni -0.26 1.84 -0.28; Ni 0.99 -1.57 -0.27; F -2.08 0.91 2.09; F -2.78 3.58 1.93; F 1.88 2.10 1.38; F 2.82 -0.47 1.42; F 1.02 4.90 1.48; F -1.04 -2.01 2.10"}}, "shallow": "No minimum was found that leaves the other atoms on their sites. DFT's starts there ended 2 on the face.", "deep": "No minimum was found that leaves the other atoms on their sites. DFT's starts there ended 2 with one of the film's atoms moved by over 1.5 Å and 2 below the deep zone. The lowest structure at that depth, with one of the film's atoms moved by over 1.5 Å, lies +1.76 eV from the state on the face, in rev-vdW-DF2 on the structures' mesh."}, "doubts": ["Some of these results are doubtful; see the notes after them."], "notes_on_the_results": {"doubts": ["The state on the face isn't the lowest that was found. A structure with one of the film's atoms moved by over 1.5 Å lies 0.12 eV lower, in rev-vdW-DF2 on the structures' mesh, and such structures weren't sought for themselves."]}, "run_times": ["rev-vdW-DF2 single points on a crystal at several volumes in VASP (2 atoms): 381 s on 16 vCPUs (AMD EPYC).", "RPBE single points on a crystal at several volumes in VASP (2 atoms): 28 s on 16 vCPUs (AMD EPYC).", "BEEF-vdW single points on a crystal at several volumes in VASP (2 atoms): 385 s on 16 vCPUs (AMD EPYC).", "r²SCAN+rVV10 single points on a crystal at several volumes in VASP (2 atoms): 86 s on 16 vCPUs (AMD EPYC).", "a search with the learned potential PET-MAD, 6 runs (72 to 79 atoms): 43 to 783 s each on 16 vCPUs (AMD EPYC, Intel Xeon).", "rev-vdW-DF2 relaxation of a slab in VASP, with the learned potential PET-MAD choosing the steps, 15 runs (72 to 79 atoms): 630 to 3,417 s each on 16 vCPUs (AMD EPYC, Intel Xeon).", "rev-vdW-DF2 single point on a slab in VASP, with Bader's charges by critic2, 4 runs (72 to 79 atoms): 453 to 1,371 s each on 16 vCPUs (AMD EPYC, Intel Xeon).", "RPBE, BEEF-vdW and r²SCAN+rVV10 single points on a slab in VASP, 2 runs (72 to 79 atoms): 2,386 to 3,208 s each on 16 vCPUs (AMD EPYC).", "rev-vdW-DF2 test for spin in VASP (72 atoms): 1,270 s on 16 vCPUs (AMD EPYC).", "rev-vdW-DF2 test for spin, force constants of a guest, and single point without it in VASP (79 atoms): 3,378 s on 16 vCPUs (AMD EPYC).", "rev-vdW-DF2 relaxation of a molecule, and its single points in four functionals, in VASP, 2 runs (2 atoms): 132 to 278 s each on 16 vCPUs (AMD EPYC, Intel Xeon)."]}